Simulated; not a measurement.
{"formula": "Sr3Al2Si2", "space_group": "Immm", "property": "relaxed structure and formation energy", "method": {"name": "r²SCAN", "program": "dft", "known_error": "On alloys and other crystals with few anions or none in our tests, it missed measured formation enthalpies by 0.05 eV per atom and volumes by 1.5% on average."}, "notes": ["A learned potential took the relaxation's first steps, and DFT finished it. No distortion of lower symmetry was looked for, except any that an order of spins or orbitals brings, so the crystal may be unstable against one.", "The hull is built from a list of measured and predicted phases of these elements, in the same method. Most of those were relaxed by a learned potential and then loosely by DFT, which in a few left the potential's cell as it was.", "The states at the Fermi level are averaged over about 0.1 eV.", "A label such as Sr1 counts that element's sites, in the structure's order.", "The formation energy is relative to fcc Sr (ferromagnetic in r²SCAN, unlike the real metal; the moments lower it by about 8 meV per atom), fcc Al and diamond Si.", "Our list of phases has no other structure of this formula, so none was compared."], "structure": {"cell": {"a": 4.206, "b": 4.854, "c": 19.182}, "sites": [["Sr", "2a", 0, 0, 0], ["Sr", "4j", 0.5, 0, 0.1849], ["Al", "4i", 0, 0, 0.4332], ["Si", "4j", 0.5, 0, 0.3612]], "relaxed_in": "r²SCAN", "before_relaxation": {"source": "a measured one from the Crystallography Open Database", "space_group": "Immm", "cell": {"a": 4.07, "b": 4.825, "c": 18.991}, "sites": [["Sr", "2a", 0, 0, 0], ["Sr", "4j", 0.5, 0, 0.185], ["Al", "4i", 0, 0, 0.434], ["Si", "4j", 0.5, 0, 0.361]]}}, "values": {"formation_energy_eV_per_atom": -0.483, "energy_above_hull_meV_per_atom": 0, "cohesive_energy_eV_per_atom": 3.61, "band_gap_eV": 0.0, "states_at_fermi_level_per_eV_per_atom": 0.27, "unenhanced_sommerfeld_coefficient_mJ_per_K2_per_mol_of_atoms": 0.64, "density_g_per_cm3": 3.16, "volume_Å3_per_atom": 27.97, "magnetic_order": "none", "dimensions_of_bonding": 3, "is_polar": false, "nearest_neighbours_Å": {"Al–Si": 2.52, "Sr–Al": 3.32}, "neighbours": {"Sr1": "8 Al at 3.46 Å, 4 Si at 3.60 Å and 6 Sr (4 at 4.12 and 2 at 4.21 Å)", "Sr2": "2 Al at 3.32 Å, 5 Si (4 at 3.33 and 1 at 3.38 Å) and 8 Sr (4 at 4.07, 2 at 4.12 and 2 at 4.21 Å)", "Al": "2 Si at 2.52 Å, 1 Al at 2.56 Å and 6 Sr (2 at 3.32 and 4 at 3.46 Å)", "Si": "2 Al at 2.52 Å (113° apart) and 7 Sr (4 at 3.33, 1 at 3.38 and 2 at 3.60 Å)"}, "lowest_mixture_of_other_formulas": [{"formula": "SrAlSi", "space_group": "P-6m2", "share_of_atoms": 0.571, "formation_energy_eV_per_atom": -0.466, "structure_is_from": "the Materials Project"}, {"formula": "Sr2Si", "space_group": "Pnma", "share_of_atoms": 0.286, "formation_energy_eV_per_atom": -0.463, "structure_is_from": "the Materials Project"}, {"formula": "SrAl2", "space_group": "Imma", "share_of_atoms": 0.143, "formation_energy_eV_per_atom": -0.3, "structure_is_from": "the Materials Project"}], "energy_above_that_mixture_meV_per_atom": -42}, "measured": ["Measured at an unlisted temperature: a = 4.070 Å, b = 4.825 Å and c = 18.991 Å (Zeitschrift für Naturforschung B 32, 1349, 1977; COD 7221268). The relaxed volume is 5.0% larger. In the measured cell, the relaxed fractional coordinates put every atom within 0.02 Å of its measured place.", "Measured: volume 26.64 Å³/atom (diffraction)."], "notes_on_the_results": {"notes": ["The relaxed crystal is itself among the listed phases, one from the Materials Project, and the Materials Project or the COD lists a sample in its space group.", "No moments survive from a start with parallel spins.", "Its electrons could fill whole bands, but these overlap the next by at least 1.35 eV."]}, "run_times": {"relaxation_and_ground_state": ["r²SCAN single point, 4 runs (7 atoms): from 3 s (160 k-points, light settings) to 8 s (48 k-points, spin-polarised) on 4 vCPUs (AMD EPYC), summing to 23 s.", "r²SCAN relaxation (7 atoms, 200 k-points, 4 steps): 10 s on 16 vCPUs (AMD EPYC).", "r²SCAN single point with band energies (7 atoms, 240 k-points, bands at 186 k-points): 4 s on 16 vCPUs (AMD EPYC).", "Together these used 5.3 vCPU-minutes."]}}